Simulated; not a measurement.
{"formula": "MnCoZn", "space_group": "P3m1", "property": "magnetic ground state among collinear orders", "method": {"name": "r²SCAN", "program": "dft", "known_error": "On metals of V to Ni other than oxides and halides in our tests, it told rightly whether a magnet has a net moment or is an antiferromagnet in 82 of 96, made strong magnets' net moments 14% too large on average, and gave moments to 13 of 22 that have no magnetic order. Its competing phases and elements may have used any of our builds. Put on one zero, their energies agreed within 0.13 meV per atom in nine of ten, but about one magnetic run in fifty ended in another state."}, "notes": ["The moments are spins alone, and a site's is that within a sphere whose radius is about 0.4 of its atom's shortest bond.", "Moments that are too large can reverse the polarisation's sign, as they do in iron.", "r²SCAN puts the magnetic metals Cr, Fe and Co too low in energy beside many of their compounds, so one that has been made can seem unstable, most of all where that element is among its competing phases.", "In our tests r²SCAN made most magnetic metals' net moments too large, a few by over half. A weak moment can be several times too large, and even a large one may not be real.", "r²SCAN's large moments on Mn made several metals' volumes over 5% too large in our tests."], "caution": "Some of these results are doubtful; see the notes after them.", "structure": {"cell": {"a": 4.143, "c": 2.569}, "sites": [["Mn", "1a", 0, 0, 0], ["Co", "1b", "1/3", "2/3", 0.303], ["Zn", "1c", "2/3", "1/3", 0.6127]], "relaxed_in": "r²SCAN", "starting_structure": "a calculated one from the Alexandria database"}, "values": {"magnetic_order": "ferromagnetic", "kind_of_order_is_decided_in_this_method": true, "net_moment_μB_per_formula_unit": 5.16, "magnetisation_T": 1.57, "site_moments_μB": {"Mn": 3.52, "Co": 1.78, "Zn": -0.06}, "spin_polarisation_at_fermi_level_percent": -56, "list_of_orders": [{"order": "parallel spins", "energy_meV_per_magnetic_atom": 0}, {"order": "spins opposed in 1/6 of the Co–Mn pairs at 2.51 Å and half of the Mn–Mn pairs at 2.57 Å", "energy_meV_per_magnetic_atom": 74}, {"order": "spins opposed in none of the Co–Mn pairs at 2.51 Å and all of the Mn–Mn pairs at 2.57 Å", "energy_meV_per_magnetic_atom": 77}, {"order": "spins opposed in all of the Co–Mn pairs at 2.51 Å and all of the Mn–Mn pairs at 2.57 Å (1.1 μB on Co)", "energy_meV_per_magnetic_atom": 239}, {"order": "Co opposed to Mn (spins opposed in all of the Co–Mn pairs at 2.51 Å and none of the Mn–Mn pairs at 2.57 Å)", "energy_meV_per_magnetic_atom": 261}]}, "ground_state": {"method": "r²SCAN", "program": "dft", "energy_above_hull_meV_per_atom": 113}, "notes_on_the_results": {"notes": ["By their coarse meshes of k-points, the list's energies can be several meV off.", "The polarisation is averaged over about 0.1 eV, and is negative since it favours the minority spin.", "This is the lowest state found from ten collinear starts. The list's distances and energies, per Mn or Co atom, are from rougher runs with fewer k-points, on the structure relaxed from parallel spins. With the two compared states relaxed and with the full k-points, the best other state (spins opposed in none of the Co–Mn pairs at 2.51 Å and all of Mn–Mn at 2.57 Å) lies 63 meV per Mn or Co atom higher. The list leaves out further states, from +84 up."]}}